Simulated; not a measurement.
{"formula": "WFe4Zn", "space_group": "F-43m", "property": "Bader charges", "method": {"name": "r²SCAN, with Bader's analysis of the density", "program": "our DFT code", "known_error": "In our tests on over 100 crystals, our DFT code's and VASP's mean charges of an element differed by 0.01 e in the median, and by about 0.3 e at most, in perchlorates, where our DFT code's match a calculation with all the electrons."}, "notes": ["A Bader charge is not an oxidation state: in a salt it's usually smaller, and in an alloy it also counts how the atoms share the space.", "Our own script averages the atoms' charges, and gives any maximum of the density on a bond between two like atoms of a non-metal or metalloid to those atoms.", "Electrons between the atoms, as in an electride, count as an atom's unless the density has a maximum there.", "The values leave out spin–orbit coupling.", "The remaining notes are on the crystal's structure and ground state.", "r²SCAN puts the magnetic metals Cr, Fe and Co too low in energy beside many of their compounds, so one that has been made can seem unstable, most of all where that element is among its competing phases.", "The magnetic orders were compared without spin–orbit coupling, which is strong on W, and can change which is lowest.", "r²SCAN can give a metal moments that are too large, or that the real one lacks, and can choose the wrong order."], "values": {"mean_charges_e": {"W": 0.28, "Fe": -0.11, "Zn": 0.18}, "mean_basin_volumes_Å3": {"W": 17.0, "Fe": 11.4, "Zn": 12.1}}, "structure": {"cell": {"a": 6.692}, "sites": [["W", "4a", 0, 0, 0], ["Fe", "16e", 0.6246, 0.6246, 0.6246], ["Zn", "4c", 0.25, 0.25, 0.25]], "relaxed_in": "r²SCAN", "starting_structure": "a calculated one from the Alexandria database"}, "ground_state": {"method": "r²SCAN", "program": "our DFT code", "energy_above_hull_meV_per_atom": 194, "magnetic_order": "ferrimagnetic"}, "run_times": {"this_property": ["Our DFT code, r²SCAN single point with Bader charges (6 atoms, 11×11×11 k-mesh, spin-polarised): 47 s on 4 vCPUs (AMD EPYC)."]}}